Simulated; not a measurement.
{"formula": "Ba5Ir2O9", "space_group": "P321", "property": "lattice thermal conductivity", "of": {"temperature_K": 600}, "method": {"name": "the phonons' Boltzmann equation with three-phonon, four-phonon and isotope scattering, and wave-like tunnelling between branches, on forces from r²SCAN", "program": "The DFT code, phono3py 4.13 and FourPhonon 1.3, with our own scripts for the force constants", "known_error": "In our test of r²SCAN near 300 K on 7 crystals with such strongly damped phonons, it was typically a factor of 1.4 from the measured value, and mostly too low."}, "notes": ["The crystal is taken as perfectly ordered, and any mixing of its elements on one kind of site, as in a solid solution, would usually lower the conductivity, and greatly if their masses differ widely.", "The conductivity is a mean over directions, for the perfect lattice as it is at 0 K, whether or not that survives to this temperature.", "The force constants were fitted to the forces in 48 randomly displaced supercells, with Born charges found by perturbation theory with r²SCAN.", "The strongest bonds set the cubic forces' share, which says little of a loosely held atom.", "The carriers' medians are weighted by the heat that each mode carries, and that of the free path needn't be the product of the other two. These medians follow whichever modes still carry the heat, so more scattering can raise them.", "Branches are counted from the lowest at each wavevector.", "The phonons' mesh has 125 wavevectors, and a listed mode's share of the heat is that of all its equivalent wavevectors together. The modes nearest Γ also stand for the longer waves that the mesh misses, so their shares, and those of the lowest frequencies, depend on the mesh.", "Tunnelling between branches is in the conductivity, and is left out of the shares of the heat and of the medians.", "An element's sites are numbered in the order in which the structure lists them.", "Wavevectors q are in the reciprocal axes of the conventional cell.", "The values leave out spin–orbit coupling."], "caution": "Some of these results are doubtful; see the notes after them.", "values": {"conductivity_W_per_m_K": 1.1, "conductivity_by_axis_W_per_m_K": {"a": 0.96, "b": 0.96, "c": 1.4}, "isotopically_pure_conductivity_W_per_m_K": 1.1, "conductivity_in_100_nm_grains_W_per_m_K": 0.99, "conductivity_by_axis_within_one_100_nm_grain_W_per_m_K": {"a": 0.83, "b": 0.83, "c": 1.3}, "frequency_below_which_heat_is_carried_in_100_nm_grains_cm-1": {"50%": 42, "90%": 160}, "percent_of_heat_by_the_lowest_three_branches_in_100_nm_grains": 54, "lattice_thermal_diffusivity_mm2_per_s": 0.46, "isochoric_heat_capacity_MJ_per_m3_K": 2.38, "heat_carriers": {"median_free_path_nm": 10, "median_speed_km_per_s": 2.0, "median_lifetime_ps": 5.4, "percent_of_heat_capacity_that_carries_half_the_heat": 0.52}, "frequency_below_which_heat_is_carried_cm-1": {"50%": 37, "90%": 159}, "percent_of_heat_by_frequency_cm-1": {"0 to 25": 18, "25 to 50": 45, "50 to 75": 9, "75 to 100": 5, "100 to 125": 6, "125 to 150": 2, "150 to 175": 8, "175 to 200": 2, "200 to 225": 0, "225 to 250": 0, "over 250": 5}, "percent_of_heat_by_branch": {"1": 15, "2": 25, "3": 21, "4": 2, "5": 0, "6": 0, "7 to 144": 36}, "modes_that_carry_the_most_heat": [{"branch": 3, "at": "q = (1/5, 0, 0)", "equivalent_wavevectors": 6, "frequency_cm-1": 30, "speed_km_per_s": 3.9, "lifetime_ps": 12, "percent_of_heat": 12.3}, {"branch": 2, "at": "q = (1/5, 0, 0)", "equivalent_wavevectors": 6, "frequency_cm-1": 16, "speed_km_per_s": 2.1, "lifetime_ps": 25, "percent_of_heat": 7.8}, {"branch": 2, "at": "q = (1/5, 0, 1/5)", "equivalent_wavevectors": 6, "frequency_cm-1": 28, "speed_km_per_s": 2.4, "lifetime_ps": 12, "percent_of_heat": 4.2}, {"branch": 3, "at": "q = (0, 0, 1/5)", "equivalent_wavevectors": 2, "frequency_cm-1": 37, "speed_km_per_s": 4.3, "lifetime_ps": 8.9, "percent_of_heat": 4.2}, {"branch": 2, "at": "q = (0, 1/5, 1/5)", "equivalent_wavevectors": 6, "frequency_cm-1": 27, "speed_km_per_s": 2.3, "lifetime_ps": 11, "percent_of_heat": 3.7}, {"branch": 1, "at": "q = (1/5, 0, 0)", "equivalent_wavevectors": 6, "frequency_cm-1": 14, "speed_km_per_s": 1.9, "lifetime_ps": 14, "percent_of_heat": 3.3}, {"branch": 1, "at": "q = (0, 1/5, 1/5)", "equivalent_wavevectors": 6, "frequency_cm-1": 22, "speed_km_per_s": 2.0, "lifetime_ps": 9.9, "percent_of_heat": 2.4}, {"branch": 2, "at": "q = (1/5, 1/5, 1/5)", "equivalent_wavevectors": 12, "frequency_cm-1": 37, "speed_km_per_s": 1.9, "lifetime_ps": 5.8, "percent_of_heat": 2.2}], "heat_capacity_weighted_anharmonic_linewidth_percent_of_frequency": 4.4, "cubic_forces_at_classical_thermal_displacements_percent_of_harmonic": 24, "four_phonon_percent_of_heat_carrying_phonons_scattering": 10, "tunnelling_percent_of_conductivity": 41}, "structure": {"cell": {"a": 10.173, "c": 8.882}, "sites": [["Ba", "1a", 0, 0, 0], ["Ba", "2d", "1/3", "2/3", 0.2463], ["Ba", "3e", 0.6342, 0, 0], ["Ba", "3f", 0.6717, 0, 0.5], ["Ba", "6g", 0.0335, 0.3371, 0.7351], ["Ir", "2c", 0, 0, 0.3598], ["Ir", "2d", "1/3", "2/3", 0.6052], ["Ir", "2d", "1/3", "2/3", 0.8854], ["O", "3f", 0.1596, 0, 0.5], ["O", "6g", 0.0076, 0.8402, 0.2272], ["O", "6g", 0.1604, 0.6503, 0.7455], ["O", "6g", 0.1802, 0.4966, 0.0182], ["O", "6g", 0.1816, 0.5028, 0.4724]], "relaxed_in": "r²SCAN", "starting_structure": "a guess, made by putting other elements into another crystal's structure, and relaxing or resizing it with learned potentials"}, "ground_state": {"method": "r²SCAN", "program": "dft", "energy_above_hull_meV_per_atom": 0, "magnetic_order": "none"}, "notes_on_the_results": {"notes": ["The conductivity would be 7% higher without four-phonon scattering, and unchanged in the relaxation-time approximation.", "Our own correction for the longest sound waves, which phono3py's mesh samples poorly, gives 11% of the conductivity.", "The grains' walls are taken to scatter every phonon. The conductivity in grains includes 0.46 W/(m K) of tunnelling, which was calculated again with the walls' scattering added to the modes' widths. The values by axis within one grain include tunnelling.", "Tunnelling isn't calculated again for the mean values without four-phonon scattering and with one isotope of each element, but is held at 0.46 W/(m K).", "By the fitted force constants, the lowest optical mode at Γ is 46 cm⁻¹, moving the atoms mostly along c, with 44% of its kinetic energy on Ir (25% on Ir1 and 10% on Ir3), 41% on Ba (14% on Ba5 and 11% on Ba1) and 15% on O; and the lowest mode of the waves that double the cell, at A, is 32 cm⁻¹, moving the atoms mostly perpendicular to c, with 68% of its kinetic energy on Ba (26% on Ba5 and 18% on Ba4), 22% on Ir (10% on Ir2) and 10% on O. Under 40 cm⁻¹ the fit can be off by tens of cm⁻¹, and can hide a weak instability. A mode can be low because its atoms are heavy, so these shares needn't show which atom is held most loosely.", "At 600 K its phonons are strongly damped. Heat then also shifts their frequencies, which is left out, and can change the value by a third or more.", "A separate calculation of its harmonic spectrum, by frozen waves, found no imaginary mode at its own wavevectors.", "The remaining notes are on the crystal's structure and ground state.", "The ground state's band edges weren't searched for again with spin–orbit coupling, so its gap with that may be too wide.", "In r²SCAN, a gap as narrow as this crystal's is often half the real one, or less."]}, "run_times": {"this_property": ["Drawing of randomly displaced supercells: 6 s on 4 vCPUs (AMD EPYC).", "r²SCAN single point, 52 runs: from 99 s (144 atoms, 9 k-points) to 7.6 min (240 atoms, 12 k-points) on 16 vCPUs, summing to 3.3 h.", "r²SCAN DFPT permittivity and Born charges with their ground state (48 atoms, 80 k-points, further k-points of its own for the field's response): 2.2 min on 16 vCPUs (AMD EPYC).", "phono3py and FourPhonon, phonon Boltzmann transport with three-phonon scattering and randomly sampled four-phonon processes, after a fit of force constants to given forces (48 atoms, 125 three-phonon q-points): 17 min on 16 vCPUs (Intel Xeon).", "Together these used 58 vCPU-hours."]}}